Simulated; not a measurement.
{"formula": "CH4CsN3", "space_group": "Pnma", "property": "relaxed structure and formation energy", "method": {"name": "r²SCAN+rVV10", "program": "dft", "known_error": "On molecular and organic crystals with hydrogen in our tests, none with a Hubbard U, it put 14 formation energies 0.1 eV per atom below their measured enthalpies, and made volumes 5% too small, on average. Its competing phases and elements may have used one too. Put on one zero, their energies agreed within 0.13 meV per atom in nine of ten, but about one magnetic run in fifty ended in another state."}, "notes": ["A learned potential took the relaxation's first steps, and DFT finished it. No distortion of lower symmetry was looked for, except any that an order of spins or orbitals brings, so the crystal may be unstable against one.", "The hull is built from a list of measured and predicted phases of these elements, in the same method. Most of those were relaxed by a learned potential and then loosely by DFT, which in a few left the potential's cell as it was.", "The formation energy leaves out zero-point energy, which matters with so much hydrogen, and in our tests those of compounds rich in N–H bonds lay 0.06 to 0.19 eV per atom below their measured enthalpies.", "The groups are judged by their atoms' distances, and leave out bonds to metals.", "A label such as N1 counts that element's sites, in the structure's order.", "The formation energy is relative to bcc Cs, graphite, N₂ molecules and H₂ molecules.", "Our list of phases has no other structure of this formula, so none was compared.", "The gap in r²SCAN+rVV10 is typically 20 to 30% too narrow, by our tests."], "values": {"formation_energy_eV_per_atom": -0.413, "energy_above_hull_meV_per_atom": 0, "cohesive_energy_eV_per_atom": 3.99, "band_gap_eV": 4.72, "gap_is_direct": true, "least_direct_gap_eV": 4.72, "density_g_per_cm3": 3.24, "volume_Å3_per_atom": 10.87, "magnetic_order": "none", "covalent_groups_of_non_metals_per_formula_unit": {"CH4N3": 1}, "dimensions_of_bonding": 3, "is_polar": false, "nearest_neighbours_Å": {"N–H": 1.02, "C–N": 1.34, "Cs–C": 3.22}, "neighbours": {"Cs": "1 C at 3.22 Å and 10 N at 3.29 to 3.49 Å [1 more C at 3.55 Å]", "C": "3 N (2 at 1.34 and 1 at 1.38 Å) and 1 Cs at 3.22 Å", "N1": "2 H at 1.02 Å (118° apart), 1 C at 1.38 Å and 2 Cs at 3.29 and 3.37 Å", "N2": "1 H at 1.02 Å, 1 C at 1.34 Å and 4 Cs at 3.29 to 3.49 Å", "H1": "1 N at 1.02 Å, facing 1 N at 2.01 Å (N–H···N 169°)", "H2": "1 N at 1.02 Å, facing 1 N at 2.49 Å (N–H···N 161°)"}, "shortest_distances_of_other_pairs_Å": {"Cs–Cs": 3.79}, "lowest_mixture_of_other_formulas": [{"formula": "NH3", "space_group": "P2_13", "share_of_atoms": 0.444, "formation_energy_eV_per_atom": -0.365, "structure_is_from": "the Materials Project"}, {"formula": "Cs2CN2", "space_group": "C2/m", "share_of_atoms": 0.278, "formation_energy_eV_per_atom": -0.621, "structure_is_by_analogy": true}, {"formula": "C3H6N6", "space_group": "P2_1/c", "share_of_atoms": 0.278, "formation_energy_eV_per_atom": -0.23}], "energy_above_that_mixture_meV_per_atom": -15}, "structure": {"cell": {"a": 7.042, "b": 7.17, "c": 7.748}, "sites": [["Cs", "4c", 0.0167, 0.25, 0.0787], ["C", "4c", 0.1225, 0.25, 0.6307], ["N", "4c", -0.0128, 0.25, 0.5026], ["N", "8d", 0.1805, 0.0813, 0.6834], ["H", "8d", 0.0598, 0.6277, 0.5501], ["H", "8d", 0.2162, 0.5997, 0.2742]], "relaxed_in": "r²SCAN+rVV10", "before_relaxation": {"source": "a calculated one from the Materials Project", "space_group": "Pnma", "cell": {"a": 7.389, "b": 7.224, "c": 8.163}, "sites": [["Cs", "4c", 0.0055, 0.25, 0.0957], ["C", "4c", 0.1328, 0.25, 0.6188], ["N", "4c", 0.0139, 0.25, 0.4872], ["N", "8d", 0.1864, 0.0814, 0.6706], ["H", "8d", 0.0529, 0.6298, 0.5437], ["H", "8d", 0.221, 0.5992, 0.2631]]}}, "notes_on_the_results": {"notes": ["The relaxed crystal is itself among the listed phases, one from the Materials Project, and the Materials Project or the COD lists a sample in its space group.", "No moments survive from a start with parallel spins.", "The band gap is direct, at Γ. The valence bands are as high at a point near k = (0, 0.17, 0), to within 0.01 eV. Here k is in the reciprocal axes of the conventional cell."]}, "run_times": {"relaxation_and_ground_state": ["The learned potential PET-MAD, first guess at the structure, which DFT may not use (36 atoms): 13 s on 4 vCPUs (AMD EPYC).", "r²SCAN+rVV10 single point, 2 runs (36 atoms): 9 s (36 k-points, spin-polarised) and 9 s (96 k-points) on 16 vCPUs (AMD EPYC).", "r²SCAN+rVV10 relaxation (36 atoms, 36 k-points, 12 steps): 22 s on 16 vCPUs (AMD EPYC).", "r²SCAN+rVV10 single point with band energies, 3 runs (36 atoms, 36 k-points): from 7 s (bands at 10 k-points) to 10 s (bands at 35 k-points) on 16 vCPUs (AMD EPYC), summing to 26 s.", "Together these used 18 vCPU-minutes."]}}